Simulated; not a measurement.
{"formula": "Yb(HF)(BF4)2F", "space_group": "P2_1/m", "property": "magnetic ground state among collinear orders", "method": {"name": "r²SCAN", "program": "dft", "known_error": "On compounds of Ce, Yb and the actinides in our tests, it told rightly whether a magnet has a net moment or is an antiferromagnet in 29 of 41, and gave moments to 30 of 43 that have no magnetic order. Its competing phases and elements may have used any of our builds. Put on one zero, their energies agreed within 0.13 meV per atom in nine of ten, but about one magnetic run in fifty ended in another state."}, "notes": ["The moments are spins alone, and a site's is that within a sphere whose radius is about 0.4 of its atom's shortest bond.", "The values with spin–orbit coupling rest on a further run, with no atom moved and the spins started along c. All the others leave it out.", "r²SCAN binds trivalent Yb too weakly, by about 0.6 eV for each Yb atom beyond its usual error, and divalent YbCl₂ by 0.4, in our tests against measurement. It also puts Yb's filled 4f levels too high, which narrows the gap of a compound of divalent Yb or closes it.", "Beside the open 4f shell of trivalent Ce, Eu or Yb, the gap in r²SCAN usually opens at the 4f levels, and was 4 to 8 times too narrow in our tests on five oxides.", "With spin–orbit coupling a gap in r²SCAN is usually too narrow, so it needn't be nearer the real one than the gap without."], "caution": "Some of these results are doubtful; see the notes after them.", "structure": {"cell": {"a": 6.902, "b": 5.579, "c": 8.572, "beta": 113.14}, "sites": [["Yb", "2e", 0.2263, 0.25, 0.1532], ["B", "2e", 0.4223, 0.25, 0.81], ["B", "2e", 0.742, 0.25, 0.5513], ["H", "2e", 0.9379, 0.25, 0.3493], ["F", "2a", 0, 0, 0], ["F", "2e", 0.2721, 0.25, 0.8829], ["F", "2e", 0.3331, 0.25, 0.6385], ["F", "2e", 0.5656, 0.25, 0.3993], ["F", "2e", 0.9238, 0.25, 0.5186], ["F", "2e", 0.9358, 0.25, 0.2364], ["F", "4f", 0.2579, 0.5461, 0.352], ["F", "4f", 0.4457, 0.5448, 0.1299]], "relaxed_in": "r²SCAN", "starting_structure": "a guess, made by putting other elements into another crystal's structure, and relaxing or resizing it with learned potentials"}, "values": {"magnetic_order": "ferromagnetic", "kind_of_order_is_decided_in_this_method": false, "net_moment_μB_per_formula_unit": 1.0, "magnetisation_T": 0.077, "site_moments_μB": {"Yb": 0.98}, "with_spin_orbit": {"sizes_of_spin_moments_μB": {"Yb": 0.89}, "net_spin_moment_μB_per_formula_unit": 0.92}, "without_it_on_the_same_k_points": {"sizes_of_spin_moments_μB": {"Yb": 0.98}, "net_spin_moment_μB_per_formula_unit": 1.0}, "list_of_orders": [{"order": "spins opposed in none of the Yb–Yb pairs at 4.24 Å, none at 6.06 Å, all at 6.30 Å and none at 6.90 Å", "energy_meV_per_magnetic_atom": 0.0}, {"order": "spins opposed in none of the Yb–Yb pairs at 4.24 Å, all at 6.06 Å, all at 6.30 Å and all at 6.90 Å", "energy_meV_per_magnetic_atom": 0.0}, {"order": "spins opposed in none of the Yb–Yb pairs at 4.24 Å, all at 6.06 Å, none at 6.30 Å and all at 6.90 Å", "energy_meV_per_magnetic_atom": 0.0}, {"order": "parallel spins", "energy_meV_per_magnetic_atom": 0}, {"order": "spins opposed in all of the Yb–Yb pairs at 4.24 Å, all at 6.06 Å, none at 6.30 Å and none at 6.90 Å", "energy_meV_per_magnetic_atom": 0.2}]}, "ground_state": {"method": "r²SCAN", "program": "dft", "energy_above_hull_meV_per_atom": 0}, "notes_on_the_results": {"notes": ["By their coarse meshes of k-points, the list's energies can be several meV off.", "The lowest orders that were compared lie within 1 meV per magnetic atom of each other, so in this method the crystal would order only below about 10 K, if at all, unless other pairs of spins couple more strongly.", "The magnetic order is undecided, since the lowest states are too close to rank with confidence. One of them has opposed spins and no net moment, and the values are for another. The pairs that F bridges at over 140° are Yb–F–Yb at 4.24 Å (180°).", "This is the lowest state found from 11 collinear starts. The list's distances and energies, per Yb, are from rougher runs with fewer k-points, on the structure relaxed from parallel spins. The gap depends on the order: in r²SCAN and on the same k-points, another state, with opposed spins and no net moment, has a gap that is 0.12 eV wider. The list leaves out further states, from +0.1 up."]}}